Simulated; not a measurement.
{"formula": "ScVO4", "space_group": "I4_1/amd", "property": "lattice thermal conductivity", "of": {"temperature_K": 300}, "method": {"name": "the phonons' Boltzmann equation with three-phonon, four-phonon and isotope scattering, and wave-like tunnelling between branches, on forces from r²SCAN", "program": "The DFT code, phono3py 4.13 and FourPhonon 1.3, with our own scripts for the force constants", "known_error": "In our test of r²SCAN near 300 K on 44 crystals that are bonded in three dimensions, it lay typically 13% above single crystals' measured values and 50% above polycrystals', and one in ten was off by a factor of 2."}, "notes": ["The conductivity is a mean over directions, for the perfect lattice as it is at 0 K, whether or not that survives to this temperature.", "The force constants were fitted to the forces in 76 randomly displaced supercells, with Born charges found by perturbation theory with r²SCAN.", "The strongest bonds set the cubic forces' share, which says little of a loosely held atom.", "The carriers' medians are weighted by the heat that each mode carries, and that of the free path needn't be the product of the other two. These medians follow whichever modes still carry the heat, so more scattering can raise them.", "Branches are counted from the lowest at each wavevector.", "The phonons' mesh has 686 wavevectors, and a listed mode's share of the heat is that of all its equivalent wavevectors together. The modes nearest Γ also stand for the longer waves that the mesh misses, so their shares, and those of the lowest frequencies, depend on the mesh.", "Tunnelling between branches is in the conductivity, and is left out of the shares of the heat and of the medians. Tunnelling isn't calculated again for any figure in grains, with one isotope or without four-phonon scattering.", "The grains' walls are taken to scatter every phonon.", "Wavevectors q are in the reciprocal axes of the conventional cell.", "The remaining notes are on the crystal's structure and ground state.", "In our tests on thirteen oxides of pentavalent V, the gap in r²SCAN was from 13% narrower than the measured one to 30% wider, and more often wider."], "structure": {"origin_choice": 2, "cell": {"a": 6.78, "c": 6.118}, "sites": [["Sc", "4a", 0, 0.75, 0.125], ["V", "4b", 0, 0.25, 0.375], ["O", "16h", 0, 0.0571, 0.197]], "relaxed_in": "r²SCAN", "starting_structure": "a measured one from the Crystallography Open Database"}, "values": {"conductivity_W_per_m_K": 3.9, "conductivity_by_axis_W_per_m_K": {"a": 4.0, "b": 4.0, "c": 3.8}, "isotopically_pure_conductivity_W_per_m_K": 3.9, "conductivity_in_100_nm_grains_W_per_m_K": 3.5, "lattice_thermal_diffusivity_mm2_per_s": 1.5, "isochoric_heat_capacity_MJ_per_m3_K": 2.59, "heat_carriers": {"median_free_path_nm": 3.2, "median_speed_km_per_s": 3.0, "median_lifetime_ps": 1.1, "percent_of_heat_capacity_that_carries_half_the_heat": 5.0}, "frequency_below_which_heat_is_carried_cm-1": {"50%": 139, "90%": 357}, "percent_of_heat_by_frequency_cm-1": {"0 to 50": 11, "50 to 100": 29, "100 to 150": 15, "150 to 200": 15, "200 to 250": 8, "250 to 300": 8, "300 to 350": 4, "350 to 400": 5, "400 to 450": 1, "450 to 500": 1, "over 500": 4}, "percent_of_heat_by_branch": {"1": 14, "2": 19, "3": 15, "4": 4, "5": 3, "6": 5, "7 to 36": 41}, "modes_that_carry_the_most_heat": [{"branch": 2, "at": "q = (1/7, 0, 0)", "equivalent_wavevectors": 4, "frequency_cm-1": 21, "speed_km_per_s": 3.0, "lifetime_ps": 67, "percent_of_heat": 5.8}, {"branch": 3, "at": "q = (1/7, 0, 0)", "equivalent_wavevectors": 4, "frequency_cm-1": 59, "speed_km_per_s": 8.0, "lifetime_ps": 5.6, "percent_of_heat": 3.4}, {"branch": 3, "at": "q = (1/7, 1/7, 0)", "equivalent_wavevectors": 4, "frequency_cm-1": 73, "speed_km_per_s": 7.2, "lifetime_ps": 7.8, "percent_of_heat": 3.4}, {"branch": 2, "at": "q = (1/7, 0, 1/7)", "equivalent_wavevectors": 8, "frequency_cm-1": 51, "speed_km_per_s": 4.8, "lifetime_ps": 5.1, "percent_of_heat": 2.0}, {"branch": 3, "at": "q = (0, 0, 1/7)", "equivalent_wavevectors": 2, "frequency_cm-1": 71, "speed_km_per_s": 8.9, "lifetime_ps": 4.3, "percent_of_heat": 1.9}, {"branch": 3, "at": "q = (1/7, 0, 1/7)", "equivalent_wavevectors": 8, "frequency_cm-1": 82, "speed_km_per_s": 7.4, "lifetime_ps": 1.7, "percent_of_heat": 1.7}, {"branch": 1, "at": "q = (1/7, 1/7, 1/7)", "equivalent_wavevectors": 8, "frequency_cm-1": 54, "speed_km_per_s": 4.1, "lifetime_ps": 5.4, "percent_of_heat": 1.4}, {"branch": 1, "at": "q = (2/7, 0, 0)", "equivalent_wavevectors": 4, "frequency_cm-1": 42, "speed_km_per_s": 2.8, "lifetime_ps": 22, "percent_of_heat": 1.2}], "heat_capacity_weighted_anharmonic_linewidth_percent_of_frequency": 4.0, "cubic_forces_at_classical_thermal_displacements_percent_of_harmonic": 14, "four_phonon_percent_of_heat_carrying_phonons_scattering": 14, "tunnelling_percent_of_conductivity": 19}, "ground_state": {"method": "r²SCAN", "program": "dft", "energy_above_hull_meV_per_atom": 0, "magnetic_order": "none"}, "notes_on_the_results": {"notes": ["The conductivity would be 14% higher without four-phonon scattering, and 1% lower in the relaxation-time approximation.", "Our own correction for the longest sound waves, which phono3py's mesh samples poorly, gives 7% of the conductivity.", "A separate calculation of its harmonic spectrum, by frozen waves, found no imaginary mode at its own wavevectors."]}, "run_times": {"this_property": ["Drawing of randomly displaced supercells: 2 s on 4 vCPUs (AMD EPYC).", "r²SCAN single point, 42 runs: from 12 s (36 atoms, 2×2×2 k-mesh) to 60 s (60 atoms, 6 k-points) on 4 vCPUs, summing to 18 min.", "r²SCAN single point, 38 runs: from 9 s (60 atoms, 2×2×2 k-mesh) to 35 s (60 atoms, 12 k-points) on 16 vCPUs, summing to 11 min.", "r²SCAN DFPT permittivity and Born charges with their ground state (12 atoms, 4×4×4 k-mesh): 1.7 min on 4 vCPUs (Intel Xeon).", "phono3py and FourPhonon, phonon Boltzmann transport with three-phonon scattering and randomly sampled four-phonon processes, after a fit of force constants to given forces (12 atoms, 686 three-phonon q-points): 2.8 min on 16 vCPUs (AMD EPYC).", "Together these used 5.1 vCPU-hours."]}}